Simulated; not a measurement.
{"formula": "GdAuTe2", "space_group": "P-42_1m", "property": "band gap", "method": {"name": "HSE06, without phonons or spin–orbit coupling, but for the values that name the coupling", "program": "dft", "known_error": "In our tests on 27 semiconductors to which it gave under 1 eV, HSE06 missed the measured gap by 0.2 eV on average."}, "notes": ["Whether the gap is direct is judged in the zone of the magnetic cell, which is twice as large as the crystal's primitive cell and folds its bands.", "That is with the moments along c, and is only an estimate, since a magnet's band edges may be other states in the two methods.", "The remaining notes are on the crystal's structure and ground state.", "r²SCAN+rVV10 can choose the wrong magnetic order, or give one to a crystal that really has none."], "caution": "The crystal's structure or ground state is in some doubt; see the notes after the results.", "values": {"band_gap_eV": 0.87, "gap_type": "direct", "least_direct_gap_eV": 0.87, "band_gap_with_spin_orbit_eV": 0.71}, "structure": {"cell": {"a": 6.829, "c": 4.93}, "sites": [["Gd", "2c", 0, 0.5, 0.1729], ["Au", "2a", 0, 0, 0], ["Te", "4e", 0.1998, 0.6998, 0.6994]], "relaxed_in": "r²SCAN+rVV10", "starting_structure": "a calculated one from the Alexandria database"}, "ground_state": {"method": "r²SCAN+rVV10", "program": "dft", "energy_above_hull_meV_per_atom": 59, "band_gap_eV": 0.5, "band_gap_with_spin_orbit_eV": 0.33, "magnetic_order": "antiferromagnetic", "kind_of_order_is_decided_in_this_method": false}, "notes_on_the_results": {"notes": ["The gap with spin–orbit coupling is HSE06's, less the 0.16 eV that the coupling takes from the gap in r²SCAN+rVV10 on this structure.", "The coupling changes the ground state's gap by at most a third, and on average narrows its direct gaps by under a third of the least one, so the bands are taken not to be inverted by it.", "The remaining notes are on the crystal's structure and ground state.", "The magnetic order is undecided, since the lowest states are too close to rank with confidence.", "The gap depends on the order: in r²SCAN+rVV10 and on the same k-points, another state, with a net moment of 7.0 μB per formula unit, has a gap that is 0.14 eV narrower.", "The ground state's band edges weren't searched for again with spin–orbit coupling, so its gap with that may be too wide."]}, "run_times": {"this_property": ["HSE06 single point with band energies (16 atoms, 3×3×3 k-mesh, bands at 4 k-points, spin-polarised): 1.8 min on 32 vCPUs (AMD EPYC).", "PBEsol+U single point, 2 runs (16 atoms, 8 k-points, spin-polarised): 15 to 27 s each on 4 vCPUs (Intel Xeon).", "PBEsol+U search for the lowest filling of the orbitals (16 atoms, 8 k-points, spin-polarised, light settings): 97 s on 4 vCPUs (Intel Xeon 6975P-C).", "HSE06 single point with band energies (16 atoms, 3×3×3 k-mesh, bands at 4 k-points, spin-polarised): 6.8 min on 32 vCPUs (AMD EPYC).", "Together these used 4.7 vCPU-hours."]}}